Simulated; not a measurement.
{"formula": "Ba3Sn2Sb2", "space_group": "C2/m", "property": "relaxed structure and formation energy", "method": {"name": "r²SCAN+rVV10", "program": "dft"}, "notes": ["A learned potential took the relaxation's first steps, and DFT finished it. No distortion of lower symmetry was looked for, except any that an order of spins or orbitals brings, so the crystal may be unstable against one.", "The hull is built from a list of measured and predicted phases of these elements, in the same method. Most of those were relaxed by a learned potential and then loosely by DFT, which in a few left the potential's cell as it was.", "A label such as Ba1 counts that element's sites, in the structure's order.", "The formation energy is relative to bcc Ba, grey Sn and rhombohedral Sb.", "Our list of phases has no other structure of this formula, so none was compared."], "caution": "Some of these results are doubtful; see the notes after them.", "values": {"formation_energy_eV_per_atom": -0.981, "energy_above_hull_meV_per_atom": 31, "cohesive_energy_eV_per_atom": 3.72, "band_gap_eV": 0.06, "gap_is_direct": true, "least_direct_gap_eV": 0.06, "density_g_per_cm3": 5.61, "volume_Å3_per_atom": 37.73, "magnetic_order": "none", "formation_energy_with_spin_orbit_eV_per_atom": -0.984, "band_gap_with_spin_orbit_eV": 0.0, "states_at_fermi_level_with_spin_orbit_per_eV_per_atom": 0.006, "dimensions_of_bonding": 3, "is_polar": false, "nearest_neighbours_Å": {"Sn–Sb": 2.84, "Ba–Sn": 3.4}, "neighbours": {"Ba1": "2 Sn at 3.40 Å and 4 Sb at 3.60 Å", "Ba2": "2 Sn at 3.43 Å, 5 Sb (1 at 3.50, 2 at 3.61 and 2 at 3.99 Å) and 1 Ba at 3.73 Å", "Sn": "1 Sb at 2.84 Å, 2 Sn at 2.98 Å and 3 Ba (1 at 3.40 and 2 at 3.43 Å)", "Sb": "1 Sn at 2.84 Å and 7 Ba at 3.50 to 3.99 Å"}, "lowest_mixture_of_other_formulas": [{"formula": "Ba5Sb4", "space_group": "Cmce", "share_of_atoms": 0.367, "formation_energy_eV_per_atom": -1.316, "structure_is_from": "the Materials Project"}, {"formula": "BaSn2", "space_group": "P-3m1", "share_of_atoms": 0.367, "formation_energy_eV_per_atom": -0.726, "structure_is_from": "the Materials Project"}, {"formula": "Ba5Sn2Sb6", "space_group": "Pbam", "share_of_atoms": 0.265, "formation_energy_eV_per_atom": -0.99, "structure_is_by_analogy": true}], "energy_above_that_mixture_meV_per_atom": 31}, "structure": {"cell": {"a": 13.076, "b": 4.805, "c": 9.747, "beta": 120.39}, "sites": [["Ba", "2a", 0, 0, 0], ["Ba", "4i", 0.165, 0, 0.6199], ["Sn", "4i", 0.2906, 0, 0.1045], ["Sb", "4i", 0.4581, 0, 0.7012]], "relaxed_in": "r²SCAN+rVV10", "before_relaxation": {"source": "a calculated one from the Alexandria database", "space_group": "C2/m", "cell": {"a": 13.266, "b": 4.885, "c": 9.809, "beta": 120.49}, "sites": [["Ba", "2a", 0, 0, 0], ["Ba", "4i", 0.1671, 0, 0.62], ["Sn", "4i", 0.2909, 0, 0.1048], ["Sb", "4i", 0.4577, 0, 0.7002]]}}, "notes_on_the_results": {"notes": ["The values with spin–orbit coupling rest on a further run, with no atom moved. All the others leave it out. The states at the Fermi level that it has with the coupling are averaged over about 0.1 eV, and the mesh of k-points doesn't resolve so few.", "With a gap as narrow as this crystal's, r²SCAN+rVV10 can put the wrong valley lowest, as it does in Ge.", "No moments survive from a start with parallel spins.", "The band gap is direct, at the zone-boundary point k = (1, 0, −0.5). Here k is in the reciprocal axes of the conventional cell.", "With spin–orbit coupling any gap is at most 0.02 eV.", "In r²SCAN+rVV10, a gap as narrow as this crystal's is often half the real one, or less."], "on_the_method": {"known_error": "On compounds with a large volume per atom in our tests, it missed measured formation enthalpies by 0.06 eV per atom and volumes by 1.7% on average. Its competing phases and elements may have used any of our builds. Put on one zero, their energies agreed within 0.13 meV per atom in nine of ten, but about one magnetic run in fifty ended in another state."}}, "run_times": {"relaxation_and_ground_state": ["The learned potential PET-MAD, first guess at the structure, which DFT may not use (7 atoms): 12 s on 4 vCPUs (AMD EPYC).", "r²SCAN+rVV10 single point, 4 runs (7 atoms): from 7 s (48 k-points, light settings) to 14 s (48 k-points, spin-polarised, light settings) on 4 vCPUs (AMD EPYC), summing to 40 s.", "r²SCAN+rVV10 relaxation, 2 runs (7 atoms): 9 s (72 k-points, 7 steps) and 11 s (180 k-points, 4 steps) on 16 vCPUs (AMD EPYC).", "r²SCAN+rVV10 single point with band energies (7 atoms, 108 k-points, bands at 156 k-points): 9 s on 16 vCPUs (AMD EPYC).", "r²SCAN+rVV10 single point with band energies, 2 runs (7 atoms, 108 k-points): 11 s (bands at 14 k-points) and 12 s (bands at 5 k-points) on 4 vCPUs (AMD EPYC).", "r²SCAN+rVV10+SOC single point with band energies, 2 runs (7 atoms, 48 k-points): 10 s (bands at 10 k-points) and 43 s (with a search for the band edges over many further k-points) on 16 vCPUs.", "r²SCAN+rVV10+SOC single point with density of states (7 atoms, 81 k-points, 648-point k-mesh for the density of states): 1.8 min on 16 vCPUs (AMD EPYC).", "Together these used 56 vCPU-minutes."]}}